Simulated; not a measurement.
{"formula": "LiTl2Np3O12", "space_group": "R-3m", "property": "spin–orbit splittings at the band edges", "method": {"name": "r²SCAN with spin–orbit coupling", "program": "dft", "known_error": "In our tests on 11 semiconductors with no atom heavier than tellurium, r²SCAN's split-off energies were typically 5% under the measured ones (in Carrier and Wei, arXiv:cond-mat/0403409), while its gaps are usually too narrow, and its spin splittings have had only one test against measurement (Sakano et al., arXiv:1205.3005)."}, "notes": ["The bands, and so the gap, were made self-consistent with spin–orbit coupling, with no atom moved.", "The crystal has an inversion, which with time reversal keeps every level twofold, so no band's spins are split.", "Coordinates of k are in the reciprocal axes of the conventional cell.", "The remaining notes are on the crystal's structure and ground state.", "The ground state's two gaps alone don't show whether spin–orbit coupling has inverted the bands.", "Where empty 5f levels set the gap, that in r²SCAN can be far narrower than a hybrid functional's, and we haven't tested it against measurement.", "With spin–orbit coupling a gap in r²SCAN is usually too narrow, unless the bands are inverted, so it needn't be nearer the real one than the gap without."], "values": {"r²SCAN_gap_without_the_coupling_eV": 1.05, "r²SCAN_gap_with_the_coupling_eV": 0.69, "valence_top_at": "Γ", "conduction_bottom_at": "zone-boundary point k = (0, 0, 1.5)", "valence_spin_splitting_meV": 0, "valence_spin_splitting_coefficient_α_eV_Å": 0, "conduction_spin_splitting_meV": 0, "conduction_spin_splitting_coefficient_α_eV_Å": 0}, "structure": {"cell": {"a": 7.844, "c": 17.142}, "sites": [["Li", "3a", 0, 0, 0], ["Tl", "6c", 0, 0, 0.39], ["Np", "9d", 0.5, 0, 0.5], ["O", "18h", 0.1263, 0.8737, 0.9335], ["O", "18h", 0.1326, 0.8674, 0.1941]], "relaxed_in": "r²SCAN", "starting_structure": "a calculated one from the Alexandria database"}, "ground_state": {"method": "r²SCAN", "program": "dft", "energy_above_hull_meV_per_atom": 87, "magnetic_order": "none"}, "notes_on_the_results": {"notes": ["Without the coupling, the conduction edge at the zone-boundary point k = (0, 0, 1.5) has three levels within 134 meV. With it, the second pair of levels there lies 253 meV higher than the first, and the third 285 meV higher. The closest fit to one threefold level has a split-off energy of 238 meV. That doesn't count as a value, since they may be unrelated f levels of Np.", "Without the coupling, the valence edge isn't a threefold level that lies clear of the other bands, so it gets no split-off energy."]}, "run_times": {"this_property": ["r²SCAN+SOC single point with band energies (18 atoms, 50 k-points, with a search for the band edges over many further k-points): 3.6 min on 16 vCPUs (Intel Xeon)."]}}